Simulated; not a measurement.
{"formula": "RbCe2O4", "space_group": "Cmcm", "property": "band gap", "method": {"name": "HSE06, without phonons or spin–orbit coupling", "program": "dft", "known_error": "We have no test on such magnets, and in our tests on 44 magnetic insulators of 3d metals HSE06 missed the measured gap by 0.7 eV on average."}, "notes": ["Coordinates of k are in the reciprocal axes of the conventional cell.", "The remaining notes are on the crystal's structure and ground state.", "r²SCAN+U can choose the wrong magnetic order, or give one to a crystal that really has none."], "caution": "Some of these results are doubtful; see the notes after them.", "values": {"band_gap_eV": 0.37, "gap_type": "direct", "valence_top_at": "zone-boundary point k = (0.5, 0.5, 0)", "conduction_bottom_at": "zone-boundary point k = (0.5, 0.5, 0)", "least_direct_gap_eV": 0.37, "sizes_of_the_largest_moments_within_atomic_spheres_μB": {"Ce": 0.46}}, "structure": {"cell": {"a": 3.576, "b": 11.747, "c": 11.731}, "sites": [["Rb", "4c", 0, 0.113, 0.25], ["Ce", "8f", 0, 0.3663, 0.0727], ["O", "4a", 0, 0, 0], ["O", "4c", 0, 0.4245, 0.25], ["O", "8f", 0, 0.2525, 0.5931]], "relaxed_in": "r²SCAN+U (U = 1 eV on Ce)", "starting_structure": "a calculated one from the Alexandria database"}, "ground_state": {"method": "r²SCAN+U", "program": "dft", "energy_above_hull_meV_per_atom": 82, "band_gap_eV": 0.0, "magnetic_order": "ferromagnetic", "kind_of_order_is_decided_in_this_method": false}, "notes_on_the_results": {"notes": ["Both edges belong to the majority spin.", "HSE06's state is the lower of two that were found with the d or f orbitals filled differently, by 1 meV per atom.", "The remaining notes are on the crystal's structure and ground state.", "One compound that might be among its lowest competing phases, Ce₁₆O₂₇ (from the Materials Project, space group P1, with 86 atoms in its primitive cell), went uncalculated, so the energy above the hull may be too low.", "The magnetic order is undecided, since the lowest states are too close to rank with confidence.", "The crystal comes out as a metal with its U, which suits insulators: a U favours moments, and an order of charges or orbitals that would open a gap can be missed."]}, "run_times": {"this_property": ["HSE06 single point with band energies (14 atoms, 96 k-points, bands at 3 k-points, spin-polarised): 8.0 min on 16 vCPUs (Intel Xeon).", "HSE06 single point with band energies, 2 runs (14 atoms, 96 k-points, spin-polarised): 12 min (bands at 3 k-points) and 18 min (bands at 7 k-points) on 32 vCPUs (Intel Xeon).", "PBEsol+U single point, 2 runs (14 atoms, 12 k-points, spin-polarised): 13 to 34 s each on 4 vCPUs (Intel Xeon).", "PBEsol+U search for the lowest filling of the orbitals (14 atoms, 12 k-points, spin-polarised, light settings): 2.5 min on 4 vCPUs (Intel Xeon).", "Together these used 18 vCPU-hours."]}}